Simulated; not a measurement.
{"defect": "interstitial C", "place": "0.9 Å into the amorphous SiO₂ from interface 1, monoclinic HfO₂(001) under amorphous SiO₂", "stack": "monoclinic HfO₂(001) on amorphous SiO₂", "series": ["interstitial C in a stack of monoclinic HfO₂(001) on amorphous SiO₂, by its depth at interface 1, monoclinic HfO₂(001) under amorphous SiO₂"], "model": "The clean cell has 267 atoms and is 11.5 × 11.6 Å in the plane. It repeats 13 Å of monoclinic HfO₂ and 14 Å of amorphous SiO₂, with no vacuum. The periodic stack has 13 Å of monoclinic HfO₂(001), at its own lattice, and 14 Å of amorphous SiO₂, with two abrupt interfaces and no hydrogen. The glass was melted and quenched between the crystal's faces, with springs to keep the crystal whole, on the learned potential NEP89, and then annealed on the learned potential PET-MAD, while a restraint kept the layers from polarising along the normal. This one was chosen from 8 that r²SCAN relaxed, by their energies, gaps, built-in fields and odd coordinations. r²SCAN aged it by keeping whichever of 377 local disturbances lowered it, and relaxed its atoms and its period. It is one model of many possible local structures.", "method": "Plane-wave PAW DFT in our DFT code, with waves that fade out about a cutoff of 510 eV and end at 561, the one k-point (¼, ¼, ¼) and 0.01 eV of Gaussian smearing. The meta-GGA r²SCAN and the screened hybrid HSE06 each relaxed all the atoms, at a fixed lattice. The learned potential PET-MAD, which knows no charge, relaxed 126 starts near this site and proposed 32 forms. Rough neutral single points, and then the relaxed states' orbitals, suggested which charges could be stable with the Fermi level between about -0.5 and 6.9 eV on HSE06's scale below. No charge past ±4 was tried, nor past ±2 in a cell that differs from the clean one only by an O atom or an added H. r²SCAN relaxed the likeliest forms, and some that were built by rule, with the charge +4, +3, +2, +1, 0, −1 or −2. In each charge that it held, it also relaxed any new form among the lowest two that another learned potential found from those forms and 32 or more distortions. That search had two rounds, whose starts and forms are counted together, repeats included. The second had more and other distortions, and handed up to twice as many forms to r²SCAN. HSE06 relaxed the lowest of them and further starts, with the charge +4, +3, +2, +1, 0, −1 or −2. Each charge's lowest state was then solved again, in every functional, with a free spin and a search for lower electronic states. A charge counts only if it stays at the defect. Its periodic images are removed by this study's own solution of Komsa and Pasquarello's model, with a Gaussian charge and a fitted dipole between layers of calculated permittivity, lined up at the far atoms. As a check, HSE06 relaxed each state again in a cell of twice the area, without that search. A layer's band edges are calculated apart, in the same functional on a k-mesh, and lined up by the potential at its inner atoms. They are the bulk material's, and lack a thin layer's confinement, though a monolayer's are those of the lone sheet. A crystal's have r²SCAN's shift from spin–orbit coupling, which nothing else has, and a glass's lie in the tails of its bands. No energy has vibrations or temperature.", "known_errors": "Against 10 measured levels of dangling bonds at Si and SiC under SiO₂, HSE06 was 0.58 eV off on average (28% of the gap). That failed our check, as it did no better between like cases than predicting no change. On Si its +1/0 levels were on average 0.31 eV too low (28%), and its 0/−1 levels 0.13 eV too high (12%). On SiC those of a C adatom over a second-layer C, which may not be the measured centre, were 2.01 eV too high (62%). Against 46 measured levels of main-group defects in bulk crystals, placed in the middle of such stacks' channels, HSE06 gave a value for 43, and was 0.13 eV off on average (7% of the gap). That missed our marks, but beat predicting no change between like cases. Against 24 measured levels of transition metals placed likewise, HSE06 was 0.18 eV off on average (13% of the gap). That passed our check. Against 9 measured levels in insulators, which are less surely assigned, HSE06 gave a value for 7, and was 0.54 eV off on average (8% of the insulator's calculated gap), mostly too low. That missed our marks, but beat predicting no change between like cases. Against 36 measured valence offsets at insulators, HSE06 was 0.73 eV off on average (36% of their size), mostly too low. That missed our marks, but beat predicting no change between like cases. HSE06's isotropic hyperfine couplings were a median of 22% from 9 measured ones. That missed our marks, but beat predicting no change between like cases. This stack's HSE06 barrier for holes from monoclinic HfO₂ into amorphous SiO₂, as a mean over its interfaces, is 0.44 eV (43%) under the median of 2 laboratories' measurements. A 4×4 k-mesh moved r²SCAN's formation energies of seven defects by up to 0.03 eV (about 1%) in a stack on Si that is 12 Å wide, and a Si vacancy's by 0.18 eV (about 5%) in one of 11 Å. The search for forms had one round unless the method says two, and it can miss a lower one, above all in a glass. After one round, a harder search put some charge over 0.1 eV lower in r²SCAN in 18 of 70 random defects, by 0.55 eV on average (19% of those formation energies) and up to 1.3. After two, a third round did so in 8 of 50 others, by 0.47 eV on average (23% of those formation energies) and up to 1.0. A state with fewer than two unpaired electrons had our DFT code's light search for lower electronic states, and its standard one lowered none of 180 such states. In 139 defects, VASP's r²SCAN levels on the same structures differed by 0.02 eV on average (0.8% of the first layer's HSE06 gap).", "notes": ["In HSE06 these atoms have left their sites in the clean stack, by up to 1.6 Å: in charge 0, −1 and −2, O146. The energies and levels of such a charge include that rearrangement.", "In charge +3 the atoms ended in different forms in HSE06 and r²SCAN, so part of their difference is one of structure.", "A cell of twice the area moves HSE06's energy of charge +4 by -0.18 eV and −2 by -0.36 eV, so the values aren't converged to better than that.", "In a cell of twice the area, charge +3 relaxed to other bonds, which is part of its change there.", "The defect may have further levels in its own layer's wider gap, since a charge whose orbital lies in the bands of monoclinic HfO₂ can't be kept on it here.", "In charge +4 it lies 1.1 Å into the monoclinic HfO₂ from interface 1, monoclinic HfO₂(001) under amorphous SiO₂.", "In charge +3 it lies 1.4 Å into the monoclinic HfO₂ from interface 1, monoclinic HfO₂(001) under amorphous SiO₂."], "conventions": "Edges, levels and orbitals count from each functional's own valence edge of monoclinic HfO₂, where that layer comes nearest to the defect. A formation energy has the Fermi level there, and exchanges atoms with graphite. A solid element has its r²SCAN structure, a dense k-mesh, and no spin unless it's Cr, Mn, Fe, Co or Ni. Atoms keep their numbers in the clean stack. The near atoms' places count from the defect's centre, with z across the layers. Each is at its periodic image nearest that, so a bond may cross the cell's edge. An IAO charge is an atom's charge in our DFT code's intrinsic atomic orbitals. A distortion includes any shift of whole layers against each other, which so small a cell can exaggerate.", "band_edges_eV": {"HSE06": {"monoclinic HfO₂": {"valence": 0.0, "conduction": 5.68}, "amorphous SiO₂": {"valence": -0.54, "conduction": 6.93}}, "HISS": {"monoclinic HfO₂": {"valence": 0.0, "conduction": 6.51}, "amorphous SiO₂": {"valence": -0.62, "conduction": 7.92}}, "TASK": {"monoclinic HfO₂": {"valence": 0.0, "conduction": 5.51}, "amorphous SiO₂": {"valence": -0.47, "conduction": 8.02}}, "r²SCAN": {"monoclinic HfO₂": {"valence": 0.0, "conduction": 4.58}, "amorphous SiO₂": {"valence": -0.45, "conduction": 5.92}}, "G₀W₀ from HSE06, in the bulk crystal, on HSE06's scale, with no like correction to the defect's levels": {"known_error": "G₀W₀'s edges aren't shown to be better than the hybrids'. It has no vertex terms or vibrations, its gap of Si is 1.41 eV, or 26% over the 1.12 measured at room temperature, and a start from r²SCAN made seven crystals' gaps 6 to 15% narrower.", "monoclinic HfO₂": {"valence": -0.84, "conduction": 5.76}}}, "lowest held charges as the Fermi level rises through the gap of monoclinic HfO₂": {"HSE06": ["+4", "+2", "0", "−1", "−2"], "HISS": ["+4", "+2", "0", "−1", "−2"], "TASK": ["+4", "+2", "0", "−1", "−2"], "r²SCAN": ["+4", "+2", "0", "−1", "−2"]}, "charge_transition_levels": [{"charges": "+4/+3", "eV": {"HSE06": 2.98, "HISS": 3.45, "TASK": 2.7, "r²SCAN": 2.19}, "against monoclinic HfO₂": {"in the gap": ["HSE06", "HISS", "TASK", "r²SCAN"]}, "in_HSE06": {"both_charges_can_be_the_lowest": false, "mass_weighted_distortion_angstrom_root_u": 10.5, "note": "The two charges differ in their bonds, so the distortion and any relaxation energy include that rebonding, which may have a barrier.", "from the edges of monoclinic HfO₂, eV": {"over_valence": 2.98, "under_conduction": 2.7}, "from the edges of amorphous SiO₂, eV": {"over_valence": 3.52, "under_conduction": 3.95}, "at the fixed atoms of charge +4": {"vertical_level_eV": 5.01, "relaxation_energy_eV": 2.03}, "at the fixed atoms of charge +3": {"vertical_level_eV": 0.39, "relaxation_energy_eV": 2.58}, "eV in a cell of twice the area": 3.08}}, {"charges": "+4/+2", "eV": {"HSE06": 1.67, "HISS": 2.15, "TASK": 1.41, "r²SCAN": 0.9}, "against monoclinic HfO₂": {"in the gap": ["HSE06", "HISS", "TASK", "r²SCAN"]}, "in_HSE06": {"both_charges_can_be_the_lowest": true, "mass_weighted_distortion_angstrom_root_u": 17.6, "note": "The two charges differ in their bonds, so the distortion and any relaxation energy include that rebonding, which may have a barrier.", "from the edges of monoclinic HfO₂, eV": {"over_valence": 1.67, "under_conduction": 4.01}, "from the edges of amorphous SiO₂, eV": {"over_valence": 2.21, "under_conduction": 5.26}, "eV in a cell of twice the area": 1.75}}, {"charges": "+3/+2", "eV": {"HSE06": 0.36, "HISS": 0.84, "TASK": 0.11, "r²SCAN": -0.38}, "against monoclinic HfO₂": {"in the gap": ["HSE06", "HISS", "TASK"], "under the valence edge": ["r²SCAN"]}, "in_HSE06": {"both_charges_can_be_the_lowest": false, "mass_weighted_distortion_angstrom_root_u": 15.3, "note": "The two charges differ in their bonds, so the distortion and any relaxation energy include that rebonding, which may have a barrier.", "from the edges of monoclinic HfO₂, eV": {"over_valence": 0.36, "under_conduction": 5.32}, "from the edges of amorphous SiO₂, eV": {"over_valence": 0.9, "under_conduction": 6.57}, "at the fixed atoms of charge +3": {"vertical_level_eV": 4.32, "relaxation_energy_eV": 3.96}, "eV in a cell of twice the area": 0.42}}, {"charges": "+2/+1", "eV": {"HSE06": 4.29, "HISS": 4.89, "TASK": 3.44, "r²SCAN": 3.34}, "against monoclinic HfO₂": {"in the gap": ["HSE06", "HISS", "TASK", "r²SCAN"]}, "in_HSE06": {"both_charges_can_be_the_lowest": false, "mass_weighted_distortion_angstrom_root_u": 5.5, "note": "The two charges differ in their bonds, so the distortion and any relaxation energy include that rebonding, which may have a barrier.", "from the edges of monoclinic HfO₂, eV": {"over_valence": 4.29, "under_conduction": 1.39}, "from the edges of amorphous SiO₂, eV": {"over_valence": 4.83, "under_conduction": 2.64}, "at the fixed atoms of charge +1": {"vertical_level_eV": 2.23, "relaxation_energy_eV": 2.06}, "eV in a cell of twice the area": 4.3}}, {"charges": "+2/0", "eV": {"HSE06": 3.83, "HISS": 4.48, "TASK": 3.36, "r²SCAN": 3.01}, "against monoclinic HfO₂": {"in the gap": ["HSE06", "HISS", "TASK", "r²SCAN"]}, "in_HSE06": {"both_charges_can_be_the_lowest": true, "mass_weighted_distortion_angstrom_root_u": 10.9, "note": "The two charges differ in their bonds, so the distortion and any relaxation energy include that rebonding, which may have a barrier.", "from the edges of monoclinic HfO₂, eV": {"over_valence": 3.83, "under_conduction": 1.85}, "from the edges of amorphous SiO₂, eV": {"over_valence": 4.37, "under_conduction": 3.1}, "eV in a cell of twice the area": 3.84}}, {"charges": "+1/0", "eV": {"HSE06": 3.37, "HISS": 4.07, "TASK": 3.27, "r²SCAN": 2.67}, "against monoclinic HfO₂": {"in the gap": ["HSE06", "HISS", "TASK", "r²SCAN"]}, "in_HSE06": {"both_charges_can_be_the_lowest": false, "mass_weighted_distortion_angstrom_root_u": 12.5, "that without the shift of the whole monoclinic HfO₂ against the rest": 11.2, "note": "The two charges differ in their bonds, so the distortion and any relaxation energy include that rebonding, which may have a barrier.", "from the edges of monoclinic HfO₂, eV": {"over_valence": 3.37, "under_conduction": 2.31}, "from the edges of amorphous SiO₂, eV": {"over_valence": 3.91, "under_conduction": 3.56}, "at the fixed atoms of charge 0": {"vertical_level_eV": 0.75, "relaxation_energy_eV": 2.62}, "eV in a cell of twice the area": 3.38}}, {"charges": "0/−1", "eV": {"HSE06": 4.27, "HISS": 4.88, "TASK": 3.39, "r²SCAN": 3.36}, "against monoclinic HfO₂": {"in the gap": ["HSE06", "HISS", "TASK", "r²SCAN"]}, "in_HSE06": {"both_charges_can_be_the_lowest": true, "mass_weighted_distortion_angstrom_root_u": 7.5, "note": "The two charges differ in their bonds, so the distortion and any relaxation energy include that rebonding, which may have a barrier.", "from the edges of monoclinic HfO₂, eV": {"over_valence": 4.27, "under_conduction": 1.42}, "from the edges of amorphous SiO₂, eV": {"over_valence": 4.81, "under_conduction": 2.66}, "at the fixed atoms of charge −1": {"vertical_level_eV": 2.28, "relaxation_energy_eV": 1.99}, "eV in a cell of twice the area": 4.26}}, {"charges": "−1/−2", "eV": {"HSE06": 4.38, "HISS": 5.13, "TASK": 4.03, "r²SCAN": 3.63}, "against monoclinic HfO₂": {"in the gap": ["HSE06", "HISS", "TASK", "r²SCAN"]}, "in_HSE06": {"both_charges_can_be_the_lowest": true, "mass_weighted_distortion_angstrom_root_u": 9.3, "note": "The two charges differ in their bonds, so the distortion and any relaxation energy include that rebonding, which may have a barrier.", "from the edges of monoclinic HfO₂, eV": {"over_valence": 4.38, "under_conduction": 1.3}, "from the edges of amorphous SiO₂, eV": {"over_valence": 4.93, "under_conduction": 2.55}, "at the fixed atoms of charge −1": {"vertical_level_eV": 6.15}, "at the fixed atoms of charge −2": {"vertical_level_eV": 2.26, "relaxation_energy_eV": 2.12}, "eV in a cell of twice the area": 4.02}}], "U = E(q+1) + E(q−1) − 2E(q), in eV, by q": {"+3": {"HSE06": -2.62, "HISS": -2.62, "TASK": -2.59, "r²SCAN": -2.56}, "+2": {"HSE06": 3.93, "HISS": 4.05, "TASK": 3.33, "r²SCAN": 3.72}, "+1": {"HSE06": -0.92, "HISS": -0.82, "TASK": -0.17, "r²SCAN": -0.66}, "0": {"HSE06": 0.89, "HISS": 0.81, "TASK": 0.12, "r²SCAN": 0.68}, "−1": {"HSE06": 0.12, "HISS": 0.25, "TASK": 0.64, "r²SCAN": 0.27}}, "charge_states": [{"charge": "+4", "formation_energy_eV": {"HSE06": -6.81, "HISS": -8.95, "r²SCAN": -3.59}, "in_HSE06": {"net_spin_moment_mu_B": 0, "atoms": [{"atom": "C268", "bonds_angstrom": {"O124": 1.263, "O191": 1.271, "O249": 1.281}, "bond_angles_degrees": [116.1, 118.1, 125.8], "iao_charge": 0.73}], "new_bonds_angstrom": {"Hf46–O211": 2.71, "Hf49–O241": 2.12, "O124–C268": 1.26, "O191–C268": 1.27, "O249–C268": 1.28}, "largest_move_of_a_host_atom_angstrom": {"within 5 Å": 1.29, "beyond": 0.37}, "included_correction_for_periodic_images_eV": 0.98, "near_atoms_angstrom": {"O146": [0.45, 0.25, 0.5], "O249": [-0.51, 0.27, -1.65], "Si161": [-0.32, 1.69, 0.67], "Si184": [0.39, -0.84, 1.71], "C268": [0.72, 0.22, -1.99], "O211": [-1.93, 1.29, 0.77], "O202": [-1.18, -0.9, 2.05], "O191": [1.61, 1.08, -1.69], "O194": [0.98, -2.24, 1.12], "O149": [-0.25, 2.6, -0.67], "O124": [1.12, -0.78, -2.66], "O267": [0.27, 2.28, 2.04], "O255": [0.19, -2.75, -1.43], "O215": [1.28, -0.07, 2.84], "Hf45": [-1.32, -1.61, -2.38], "Si157": [1.37, -2.86, -0.32], "O242": [2.57, 1.59, 1.2], "Si178": [1.64, 1.5, 2.53]}}, "change of HSE06's formation energy in a cell of twice the area, eV": -0.18, "higher_forms_without_the_electronic_search": {"HSE06": [{"eV_higher": 0.08, "net_spin_moment_mu_B": 0, "new_bonds_angstrom": {"Hf49–O241": 2.02, "O124–C268": 1.24, "O191–C268": 1.24, "O255–C268": 1.33}, "broken_bonds_angstrom": {"Hf39–O124": 3.02, "Hf44–O191": 3.43, "Hf49–O124": 3.7, "Hf50–O255": 3.56}}], "r²SCAN": [{"eV_higher": 0.12, "net_spin_moment_mu_B": 0, "new_bonds_angstrom": {"Hf49–O241": 2.02, "O124–C268": 1.25, "O191–C268": 1.24, "O255–C268": 1.35}, "broken_bonds_angstrom": {"Hf39–O124": 3.05, "Hf44–O191": 3.4, "Hf49–O124": 3.72, "Hf50–O255": 3.57}}, {"eV_higher": 0.22, "net_spin_moment_mu_B": 0, "new_bonds_angstrom": {"Hf44–O124": 2.23, "Hf49–O241": 2.11, "O124–C268": 1.25, "O146–C268": 1.36, "Si157–O266": 1.7, "O191–C268": 1.24}, "broken_bonds_angstrom": {"Hf39–O124": 4.42, "Hf44–O191": 4.35, "Hf45–O124": 3.71, "Hf49–O124": 2.84, "Hf50–O255": 3.47, "O141–Si157": 3.29}}, {"eV_higher": 0.92, "net_spin_moment_mu_B": 0, "new_bonds_angstrom": {"Hf49–O129": 2.17, "Hf49–O241": 2.07, "O124–C268": 1.16, "O191–C268": 1.16}, "broken_bonds_angstrom": {"Hf37–O129": 3.28, "Hf43–O141": 3.01, "Hf49–O124": 3.48, "Hf49–O191": 3.22}}]}}, {"charge": "+3", "formation_energy_eV": {"HSE06": -3.83, "HISS": -5.5}, "in_HSE06": {"net_spin_moment_mu_B": 1, "atoms": [{"atom": "C268", "bonds_angstrom": {"O124": 1.339, "O191": 1.344, "O249": 1.374}, "bond_angles_degrees": [108.5, 110.1, 121.1], "iao_charge": 0.46}, {"atom": "Hf45", "bonds_angstrom": {"O138": 2.003, "O98": 2.038, "O117": 2.044, "O255": 2.067, "O249": 2.075, "O124": 2.5}, "iao_charge": 1.6, "iao_charge_in_the_clean_stack": 1.57}, {"atom": "O106", "bonds_angstrom": {"Hf36": 1.989, "Hf35": 2.059, "Hf46": 2.154}, "bond_angles_degrees": [111.5, 112.4, 116.6], "iao_charge": -0.76, "iao_charge_in_the_clean_stack": -0.78}], "new_bonds_angstrom": {"Hf49–O241": 2.5, "O124–C268": 1.34, "O133–Si171": 2.02, "O191–C268": 1.34, "O249–C268": 1.37}, "broken_bonds_angstrom": {"Hf45–O106": 3.06}, "largest_move_of_a_host_atom_angstrom": {"within 5 Å": 1.14, "beyond": 0.75}, "hirshfeld_spins": {"C268": 0.46, "O191": 0.11, "O249": 0.1, "O124": 0.09}, "hyperfine_couplings_MHz": [{"atom": "C268", "isotope": "C-13", "isotropic": 361.3, "principal_values": [299.3, 301.1, 483.4]}, {"atom": "O191", "isotope": "O-17", "isotropic": -28.0, "principal_values": [-65.6, -10.1, -8.4]}, {"atom": "O249", "isotope": "O-17", "isotropic": -28.2, "principal_values": [-61.8, -12.0, -10.7]}, {"atom": "O124", "isotope": "O-17", "isotropic": -15.8, "principal_values": [-44.4, -2.0, -0.9]}], "localised_orbitals": [{"eV": 0.97, "spin": "up", "filling": 1.0, "share_on_the_near_atoms": 0.94, "largest_shares": {"C268": 0.42, "O191": 0.13, "O249": 0.13, "O124": 0.11}}, {"eV": 4.0, "spin": "down", "filling": 0.0, "share_on_the_near_atoms": 0.89, "largest_shares": {"C268": 0.36, "O191": 0.08, "Hf35": 0.07, "O249": 0.07}}], "included_correction_for_periodic_images_eV": 0.55, "near_atoms_angstrom": {"O146": [0.45, 0.14, 0.41], "Si161": [-0.37, 1.57, 0.58], "O249": [-0.68, 0.16, -1.71], "Si184": [0.47, -0.87, 1.69], "O211": [-1.94, 1.14, 0.79], "C268": [0.52, 0.29, -2.35], "O202": [-1.08, -0.96, 2.14], "O191": [1.51, 1.04, -1.84], "O149": [-0.32, 2.49, -0.76], "O194": [1.08, -2.3, 1.16], "O267": [0.19, 2.19, 1.96], "O124": [1.01, -0.93, -2.64], "Hf45": [-1.26, -1.8, -2.08], "O215": [1.39, -0.06, 2.75], "O242": [2.49, 1.73, 1.1], "O255": [0.26, -2.98, -1.32], "Si178": [1.61, 1.53, 2.45], "Si157": [1.48, -2.97, -0.25], "O138": [-2.14, -2.53, -0.43], "Hf46": [-1.92, 1.94, -2.08], "O106": [-1.64, 0.69, -3.82], "O117": [-3.13, -1.87, -2.9], "O98": [-0.78, -2.59, -3.89], "Hf35": [-0.19, 1.43, -5.09], "Hf36": [-3.38, 0.2, -4.64]}}, "change of HSE06's formation energy in a cell of twice the area, eV": -0.08, "higher_forms_without_the_electronic_search": {"HSE06": [{"eV_higher": 0.16, "net_spin_moment_mu_B": 1, "new_bonds_angstrom": {"Hf49–O241": 2.01, "O124–C268": 1.23, "O191–C268": 1.23}, "broken_bonds_angstrom": {"Hf49–O124": 2.88}}], "r²SCAN": [{"eV_higher": 0.04, "net_spin_moment_mu_B": 1, "new_bonds_angstrom": {"Hf49–O129": 2.42, "Hf49–O241": 2.06, "Hf49–C268": 2.58, "O124–C268": 1.24, "O191–C268": 1.22}, "broken_bonds_angstrom": {"Hf37–O129": 3.02, "Hf49–O124": 3.33, "Hf49–O191": 3.2}}, {"eV_higher": 1.03, "net_spin_moment_mu_B": 1, "new_bonds_angstrom": {"Hf49–O241": 2.04, "O124–C268": 1.25, "O191–C268": 1.24, "O255–C268": 1.35}, "broken_bonds_angstrom": {"Hf39–O124": 3.27, "Hf43–O141": 3.25, "Hf44–O191": 3.09, "Hf49–O124": 3.83, "Hf50–O255": 3.7}}]}}, {"charge": "+2", "formation_energy_eV": {"HSE06": -3.47, "HISS": -4.66, "r²SCAN": -1.78}, "in_HSE06": {"net_spin_moment_mu_B": 0, "atoms": [{"atom": "C268", "bonds_angstrom": {"O146": 1.387, "O191": 1.404, "O249": 1.423, "Si161": 1.911}, "bond_angles_degrees": [96.3, 103.4, 108.3, 109.8, 113.0, 125.3], "iao_charge": 0.27}, {"atom": "O146", "bonds_angstrom": {"C268": 1.387, "Si184": 1.69, "Hf49": 2.495}, "bond_angles_degrees": [92.3, 118.6, 147.4], "iao_charge": -0.64, "iao_charge_in_the_clean_stack": -0.93}, {"atom": "Si161", "bonds_angstrom": {"O267": 1.609, "O149": 1.617, "O211": 1.643, "C268": 1.911}, "bond_angles_degrees": [87.2, 105.7, 106.1, 110.8, 117.1, 127.5], "iao_charge": 1.62, "iao_charge_in_the_clean_stack": 1.78}], "new_bonds_angstrom": {"Hf49–O146": 2.49, "O133–Si171": 2.01, "O146–C268": 1.39, "Si161–C268": 1.91, "O249–C268": 1.42}, "broken_bonds_angstrom": {"O146–Si161": 2.94}, "largest_move_of_a_host_atom_angstrom": {"within 5 Å": 0.91, "beyond": 0.25}, "included_correction_for_periodic_images_eV": 0.33, "near_atoms_angstrom": {"C268": [0.28, 0.72, -0.55], "O146": [0.93, -0.41, -0.09], "O249": [-0.91, 0.32, -1.22], "Si184": [0.56, -0.98, 1.46], "O202": [-1.02, -0.83, 1.64], "Si161": [-0.54, 2.05, 0.55], "O191": [1.19, 1.26, -1.47], "O211": [-2.03, 1.47, 0.91], "O215": [1.3, -0.01, 2.5], "O194": [1.14, -2.48, 1.2], "Hf45": [-1.1, -1.55, -2.3], "O267": [0.17, 2.37, 1.96], "O149": [-0.59, 2.99, -0.76], "O242": [2.38, 1.81, 0.99], "O255": [0.25, -2.91, -1.35], "Si178": [1.56, 1.6, 2.34], "Hf49": [2.55, -0.38, -1.98], "Si157": [1.49, -2.96, -0.31]}}, "change of HSE06's formation energy in a cell of twice the area, eV": -0.02, "higher_forms_without_the_electronic_search": {"r²SCAN": [{"eV_higher": 0.35, "net_spin_moment_mu_B": 0, "new_bonds_angstrom": {"Hf49–O146": 2.56, "O133–Si171": 2.0, "O146–C268": 1.31, "Si161–C268": 1.93, "O191–C268": 1.29}, "broken_bonds_angstrom": {"O146–Si161": 2.93}}, {"eV_higher": 0.84, "net_spin_moment_mu_B": 0, "new_bonds_angstrom": {"Hf45–C268": 2.48, "Hf46–O94": 2.16, "O249–C268": 1.13}, "broken_bonds_angstrom": {"Hf45–O249": 3.54, "Hf46–O249": 3.5}}, {"eV_higher": 0.99, "net_spin_moment_mu_B": 0, "new_bonds_angstrom": {"Hf46–O94": 2.21, "Hf46–C268": 2.36, "Hf47–O249": 2.71, "O249–C268": 1.13}, "broken_bonds_angstrom": {"Hf45–O249": 3.05, "Hf46–O249": 3.43}}]}}, {"charge": "+1", "formation_energy_eV": {"HSE06": 0.82, "HISS": 0.23, "r²SCAN": 1.56}, "in_HSE06": {"net_spin_moment_mu_B": 1, "atoms": [{"atom": "C268", "bonds_angstrom": {"O191": 1.358, "O146": 1.363, "Si161": 1.83}, "bond_angles_degrees": [108.2, 119.8, 131.9], "iao_charge": -0.02}, {"atom": "O146", "bonds_angstrom": {"C268": 1.363, "Si184": 1.691, "Hf49": 2.436}, "bond_angles_degrees": [91.8, 115.9, 150.6], "iao_charge": -0.6, "iao_charge_in_the_clean_stack": -0.93}, {"atom": "Si161", "bonds_angstrom": {"O149": 1.621, "O267": 1.633, "O211": 1.637, "C268": 1.83}, "bond_angles_degrees": [89.8, 102.7, 107.2, 111.9, 119.7, 126.6], "iao_charge": 1.62, "iao_charge_in_the_clean_stack": 1.78}], "new_bonds_angstrom": {"Hf49–O146": 2.44, "O133–Si171": 2.03, "O146–C268": 1.36, "Si161–C268": 1.83, "O191–C268": 1.36}, "broken_bonds_angstrom": {"O146–Si161": 2.92}, "largest_move_of_a_host_atom_angstrom": {"within 5 Å": 1.0, "beyond": 0.24}, "hirshfeld_spins": {"C268": 0.53, "O191": 0.1, "O146": 0.09}, "hyperfine_couplings_MHz": [{"atom": "C268", "isotope": "C-13", "isotropic": 105.9, "principal_values": [23.9, 24.7, 269.2]}, {"atom": "Si161", "isotope": "Si-29", "isotropic": 47.3, "principal_values": [40.8, 47.8, 53.2]}, {"atom": "O249", "isotope": "O-17", "isotropic": -29.0, "principal_values": [-39.8, -23.7, -23.6]}, {"atom": "O191", "isotope": "O-17", "isotropic": -5.8, "principal_values": [-33.9, 7.2, 9.4]}], "localised_orbitals": [{"eV": 2.97, "spin": "up", "filling": 1.0, "share_on_the_near_atoms": 0.95, "largest_shares": {"C268": 0.51, "O191": 0.13, "O146": 0.11}}], "included_correction_for_periodic_images_eV": 0.09, "near_atoms_angstrom": {"O146": [1.11, -0.37, -0.04], "C268": [0.7, 0.9, -0.33], "Si184": [0.65, -0.97, 1.47], "O249": [-1.6, 0.12, -1.22], "O202": [-0.94, -0.87, 1.62], "Si161": [-0.45, 2.03, 0.52], "O191": [1.37, 1.32, -1.43], "O211": [-1.92, 1.49, 1.01], "O215": [1.32, 0.03, 2.54], "Hf45": [-1.15, -1.51, -2.2], "O194": [1.22, -2.47, 1.22], "O149": [-0.55, 2.94, -0.82], "O267": [0.25, 2.46, 1.93], "O255": [0.25, -2.91, -1.29], "Hf49": [2.58, -0.41, -1.98], "Si178": [1.6, 1.64, 2.37], "O242": [2.56, 1.82, 1.12], "Si157": [1.52, -2.97, -0.3]}}, "change of HSE06's formation energy in a cell of twice the area, eV": 0.0, "higher_forms_without_the_electronic_search": {"HSE06": [{"eV_higher": 0.2, "net_spin_moment_mu_B": 1, "new_bonds_angstrom": {"Hf45–C268": 2.45, "Hf46–O94": 2.4, "Hf46–C268": 2.43, "Hf47–O249": 2.63, "O249–C268": 1.18}, "broken_bonds_angstrom": {"Hf45–O249": 3.17, "Hf46–O249": 3.3}}], "r²SCAN": [{"eV_higher": 0.1, "net_spin_moment_mu_B": 1, "new_bonds_angstrom": {"Hf45–C268": 2.45, "Hf46–O94": 2.38, "Hf46–C268": 2.44, "Hf47–O249": 2.61, "O249–C268": 1.19}, "broken_bonds_angstrom": {"Hf45–O249": 3.17, "Hf46–O249": 3.32}}, {"eV_higher": 0.16, "net_spin_moment_mu_B": 1, "new_bonds_angstrom": {"Hf49–O146": 2.67, "O133–Si171": 2.04, "O146–C268": 1.36, "Si161–C268": 1.81, "O249–C268": 1.37}, "broken_bonds_angstrom": {"O146–Si161": 2.95}}, {"eV_higher": 0.3, "net_spin_moment_mu_B": 1, "new_bonds_angstrom": {"Hf46–O94": 2.32, "Hf46–C268": 2.25, "Hf47–O249": 2.82, "O249–C268": 1.21}, "broken_bonds_angstrom": {"Hf46–O249": 3.14}}, {"eV_higher": 0.72, "net_spin_moment_mu_B": 1, "new_bonds_angstrom": {"Hf35–C268": 2.69, "Hf46–C268": 2.64, "O124–C268": 1.39, "O191–C268": 1.41}}, {"eV_higher": 0.92, "net_spin_moment_mu_B": 1, "new_bonds_angstrom": {"Hf49–O146": 2.53, "O133–Si171": 2.05, "Si161–C268": 1.91, "O191–C268": 1.41, "O249–C268": 1.43}, "broken_bonds_angstrom": {"O146–Si161": 2.95}}]}}, {"charge": "0", "formation_energy_eV": {"HSE06": 4.19, "HISS": 4.3, "r²SCAN": 4.23}, "in_HSE06": {"net_spin_moment_mu_B": 0, "atoms": [{"atom": "C268", "bonds_angstrom": {"O146": 1.391, "O249": 1.481, "Si184": 1.865, "Si161": 1.895}, "bond_angles_degrees": [89.6, 90.2, 105.9, 112.3, 130.0, 134.4], "iao_charge": -0.25}, {"atom": "O146", "bonds_angstrom": {"C268": 1.391, "Si157": 2.039, "Hf49": 2.111}, "bond_angles_degrees": [96.4, 120.9, 135.4], "iao_charge": -0.58, "iao_charge_in_the_clean_stack": -0.93}, {"atom": "Si161", "bonds_angstrom": {"O149": 1.607, "O267": 1.613, "O211": 1.664, "C268": 1.895}, "bond_angles_degrees": [95.6, 106.5, 107.6, 109.9, 116.5, 118.3], "iao_charge": 1.62, "iao_charge_in_the_clean_stack": 1.78}, {"atom": "Si184", "bonds_angstrom": {"O202": 1.611, "O194": 1.64, "O215": 1.645, "C268": 1.865}, "bond_angles_degrees": [102.1, 106.0, 107.6, 108.6, 110.1, 120.7], "iao_charge": 1.66, "iao_charge_in_the_clean_stack": 1.8}], "new_bonds_angstrom": {"Hf49–O146": 2.11, "O146–Si157": 2.04, "O146–C268": 1.39, "Si161–C268": 1.9, "Si184–C268": 1.86, "O249–C268": 1.48}, "broken_bonds_angstrom": {"O146–Si161": 3.04, "O146–Si184": 2.32}, "largest_move_of_a_host_atom_angstrom": {"within 5 Å": 1.35, "beyond": 0.21}, "localised_orbitals": [{"eV": 1.43, "spin": "both", "filling": 1.0, "share_on_the_near_atoms": 0.92, "largest_shares": {"C268": 0.32, "O146": 0.17, "O249": 0.1, "Si184": 0.08}}], "included_correction_for_periodic_images_eV": 0.0, "near_atoms_angstrom": {"C268": [0.0, 0.0, 0.0], "O146": [1.18, -0.59, -0.45], "O249": [-1.03, 0.07, -1.06], "Si184": [0.07, -1.06, 1.54], "Si161": [-0.47, 1.74, 0.59], "O211": [-2.02, 1.35, 1.04], "O215": [1.07, -0.18, 2.51], "O202": [-1.41, -1.03, 2.16], "O149": [-0.5, 2.7, -0.7], "O194": [0.78, -2.48, 1.13], "O191": [1.7, 1.52, -1.72], "O267": [0.27, 2.27, 1.92], "Si157": [1.42, -2.61, -0.4], "Hf45": [-1.09, -1.54, -2.38], "O242": [2.51, 1.48, 1.07], "Si178": [1.55, 1.36, 2.35], "O255": [0.2, -2.84, -1.5], "Hf49": [2.53, -0.23, -2.03]}}, "change of HSE06's formation energy in a cell of twice the area, eV": 0.01, "higher_forms_without_the_electronic_search": {"HSE06": [{"eV_higher": 0.3, "net_spin_moment_mu_B": 0, "new_bonds_angstrom": {"Hf49–O146": 2.15, "O146–Si157": 2.19, "O146–C268": 1.25, "Si161–C268": 1.89, "Si184–C268": 1.85}, "broken_bonds_angstrom": {"O146–Si161": 2.96, "O146–Si184": 2.46}}], "r²SCAN": [{"eV_higher": 0.05, "net_spin_moment_mu_B": 0, "new_bonds_angstrom": {"Hf49–O146": 1.96, "O133–Si171": 1.82, "Si161–C268": 1.92, "Si184–C268": 1.9, "O202–C268": 1.42, "O249–C268": 1.49}, "broken_bonds_angstrom": {"O146–Si161": 3.76, "Si184–O202": 2.64}}, {"eV_higher": 0.16, "net_spin_moment_mu_B": 0, "new_bonds_angstrom": {"Hf49–O146": 2.15, "O146–Si157": 2.18, "O146–C268": 1.27, "Si161–C268": 1.89, "Si184–C268": 1.85}, "broken_bonds_angstrom": {"O146–Si161": 2.97, "O146–Si184": 2.46}}, {"eV_higher": 0.56, "net_spin_moment_mu_B": 0, "new_bonds_angstrom": {"Hf49–O146": 2.11, "O146–Si157": 1.79, "Si161–O191": 1.69, "Si161–C268": 1.86, "Si184–C268": 1.99, "O211–C268": 1.42, "O249–C268": 1.47}, "broken_bonds_angstrom": {"O146–Si161": 2.9, "Si161–O211": 2.7}}, {"eV_higher": 0.75, "net_spin_moment_mu_B": 0, "new_bonds_angstrom": {"Hf45–O146": 2.73, "Hf46–O211": 2.69, "Hf46–C268": 2.52, "Hf49–O146": 2.59, "O133–Si171": 1.98, "O146–C268": 1.47, "Si161–C268": 1.86, "O191–C268": 1.45}, "broken_bonds_angstrom": {"O146–Si161": 2.91}}, {"eV_higher": 1.75, "net_spin_moment_mu_B": 0, "new_bonds_angstrom": {"Hf45–C268": 2.34, "Hf49–C268": 2.23, "O146–C268": 1.55, "O191–C268": 1.44}}]}}, {"charge": "−1", "formation_energy_eV": {"HSE06": 8.45, "HISS": 9.18, "r²SCAN": 7.59}, "in_HSE06": {"net_spin_moment_mu_B": 1, "atoms": [{"atom": "C268", "bonds_angstrom": {"O146": 1.347, "Si184": 1.784, "Si161": 1.822}, "bond_angles_degrees": [108.2, 115.6, 134.6], "iao_charge": -0.53}, {"atom": "O146", "bonds_angstrom": {"C268": 1.347, "Si157": 1.96, "Hf49": 2.237, "Hf45": 2.516}, "bond_angles_degrees": [94.3, 95.2, 104.3, 112.8, 120.6, 124.3], "iao_charge": -0.53, "iao_charge_in_the_clean_stack": -0.93}, {"atom": "Si161", "bonds_angstrom": {"O149": 1.622, "O211": 1.656, "O267": 1.658, "C268": 1.822}, "bond_angles_degrees": [99.7, 100.8, 107.2, 112.4, 114.6, 119.9], "iao_charge": 1.62, "iao_charge_in_the_clean_stack": 1.78}, {"atom": "Si184", "bonds_angstrom": {"O202": 1.626, "O215": 1.645, "O194": 1.653, "C268": 1.784}, "bond_angles_degrees": [100.6, 103.7, 104.1, 108.2, 118.4, 119.2], "iao_charge": 1.65, "iao_charge_in_the_clean_stack": 1.8}], "new_bonds_angstrom": {"Hf45–O146": 2.52, "Hf49–O146": 2.24, "O146–Si157": 1.96, "O146–C268": 1.35, "Si161–C268": 1.82, "Si184–C268": 1.78}, "broken_bonds_angstrom": {"O146–Si161": 2.93, "O146–Si184": 2.55}, "largest_move_of_a_host_atom_angstrom": {"within 5 Å": 1.43, "beyond": 0.11}, "hirshfeld_spins": {"C268": 0.54, "O146": 0.13}, "hyperfine_couplings_MHz": [{"atom": "C268", "isotope": "C-13", "isotropic": 71.9, "principal_values": [0.4, 2.8, 212.5]}, {"atom": "O146", "isotope": "O-17", "isotropic": -11.0, "principal_values": [-52.0, 8.5, 10.4]}, {"atom": "Si184", "isotope": "Si-29", "isotropic": 39.8, "principal_values": [36.4, 40.6, 42.5]}, {"atom": "Si161", "isotope": "Si-29", "isotropic": 38.4, "principal_values": [33.8, 39.2, 42.1]}], "localised_orbitals": [{"eV": 1.23, "spin": "up", "filling": 1.0, "share_on_the_near_atoms": 0.89, "largest_shares": {"C268": 0.29, "O146": 0.2, "Si184": 0.08, "Si161": 0.07}}, {"eV": 1.45, "spin": "down", "filling": 1.0, "share_on_the_near_atoms": 0.91, "largest_shares": {"C268": 0.31, "O146": 0.19, "Si184": 0.09, "Si161": 0.07}}, {"eV": 3.05, "spin": "up", "filling": 1.0, "share_on_the_near_atoms": 0.95, "largest_shares": {"C268": 0.55, "O146": 0.16}}, {"eV": 6.16, "spin": "down", "filling": 0.0, "share_on_the_near_atoms": 0.9, "largest_shares": {"C268": 0.5, "O146": 0.1}}], "included_correction_for_periodic_images_eV": 0.05, "near_atoms_angstrom": {"C268": [0.39, -0.01, 0.35], "O146": [0.81, -0.77, -0.68], "Si161": [-0.44, 1.6, 0.5], "O249": [-1.67, 0.19, -1.24], "Si184": [0.38, -1.03, 1.82], "O211": [-1.95, 1.32, 1.14], "O149": [-0.49, 2.6, -0.77], "O202": [-1.18, -1.02, 2.29], "O191": [1.75, 1.5, -1.59], "Hf45": [-1.07, -1.41, -2.23], "O267": [0.35, 2.2, 1.83], "O194": [1.01, -2.43, 1.23], "Si157": [1.39, -2.62, -0.39], "O215": [1.24, -0.15, 2.91], "O242": [2.65, 1.32, 1.17], "Si178": [1.62, 1.37, 2.4], "Hf49": [2.5, -0.24, -2.04], "O255": [0.19, -2.92, -1.5]}}, "change of HSE06's formation energy in a cell of twice the area, eV": 0.0, "higher_forms_without_the_electronic_search": {"r²SCAN": [{"eV_higher": 0.86, "net_spin_moment_mu_B": 1, "new_bonds_angstrom": {"Hf46–C268": 2.18, "Hf49–O146": 2.47, "O133–Si171": 1.64, "O146–Si157": 1.81, "Si161–C268": 1.86, "O249–C268": 1.33}, "broken_bonds_angstrom": {"Hf46–O249": 2.92, "O146–Si161": 3.26, "Si171–O248": 2.7}}, {"eV_higher": 1.1, "net_spin_moment_mu_B": 1, "new_bonds_angstrom": {"Hf42–O249": 2.19, "Hf45–C268": 2.26, "Hf46–O94": 2.83, "Hf46–C268": 2.2, "Hf47–O249": 2.2}, "broken_bonds_angstrom": {"Hf45–O249": 3.1, "Hf46–O249": 3.09, "Hf47–O105": 3.11}}, {"eV_higher": 1.24, "net_spin_moment_mu_B": 1, "new_bonds_angstrom": {"Hf45–C268": 2.09, "Hf46–C268": 2.19, "O249–C268": 1.3}, "broken_bonds_angstrom": {"Hf45–O249": 3.36}}]}}, {"charge": "−2", "formation_energy_eV": {"HSE06": 12.84, "HISS": 14.32, "r²SCAN": 11.23}, "in_HSE06": {"net_spin_moment_mu_B": 0, "atoms": [{"atom": "C268", "bonds_angstrom": {"O146": 1.465, "Si184": 1.817, "Si161": 1.863, "Hf45": 2.377}, "bond_angles_degrees": [88.6, 103.1, 103.6, 112.2, 124.2, 124.9], "iao_charge": -0.78}, {"atom": "O146", "bonds_angstrom": {"C268": 1.465, "Si157": 1.833, "Hf49": 2.07}, "bond_angles_degrees": [102.4, 108.6, 125.1], "iao_charge": -0.58, "iao_charge_in_the_clean_stack": -0.93}, {"atom": "Si161", "bonds_angstrom": {"O149": 1.635, "O267": 1.658, "O211": 1.664, "C268": 1.863}, "bond_angles_degrees": [97.9, 104.9, 105.3, 113.0, 115.3, 118.7], "iao_charge": 1.59, "iao_charge_in_the_clean_stack": 1.78}, {"atom": "Si184", "bonds_angstrom": {"O202": 1.629, "O194": 1.653, "O215": 1.661, "C268": 1.817}, "bond_angles_degrees": [103.7, 106.1, 107.8, 109.1, 109.5, 120.3], "iao_charge": 1.64, "iao_charge_in_the_clean_stack": 1.8}], "new_bonds_angstrom": {"Hf45–C268": 2.38, "Hf49–O146": 2.07, "O146–Si157": 1.83, "O146–C268": 1.47, "Si161–C268": 1.86, "Si184–C268": 1.82}, "broken_bonds_angstrom": {"O146–Si161": 2.96, "O146–Si184": 2.31}, "largest_move_of_a_host_atom_angstrom": {"within 5 Å": 1.63, "beyond": 0.26}, "localised_orbitals": [{"eV": 1.85, "spin": "both", "filling": 1.0, "share_on_the_near_atoms": 0.94, "largest_shares": {"C268": 0.38, "O146": 0.13, "Si184": 0.09, "Si161": 0.08}}, {"eV": 2.87, "spin": "both", "filling": 1.0, "share_on_the_near_atoms": 0.93, "largest_shares": {"C268": 0.43, "O146": 0.17, "Hf45": 0.09, "O249": 0.09}}], "included_correction_for_periodic_images_eV": 0.23, "near_atoms_angstrom": {"C268": [0.11, -0.39, -0.09], "Si161": [-0.44, 1.34, 0.31], "O146": [1.49, -0.8, -0.32], "Si184": [0.18, -1.2, 1.53], "O211": [-1.91, 1.16, 1.08], "O249": [-2.1, 0.27, -1.3], "Hf45": [-1.03, -1.28, -1.98], "O267": [0.38, 2.08, 1.55], "O149": [-0.48, 2.45, -0.89], "O202": [-1.33, -1.21, 2.15], "O215": [1.09, -0.29, 2.57], "O191": [1.84, 1.49, -1.6], "Si178": [1.56, 1.23, 2.25], "O194": [0.96, -2.63, 1.23], "Si157": [1.57, -2.63, -0.34], "O255": [0.31, -2.84, -1.42], "O242": [2.72, 1.25, 1.15], "Hf49": [2.63, -0.29, -1.97]}}, "change of HSE06's formation energy in a cell of twice the area, eV": -0.36, "higher_forms_without_the_electronic_search": {"r²SCAN": [{"eV_higher": 0.46, "net_spin_moment_mu_B": 0, "new_bonds_angstrom": {"Hf45–C268": 2.15, "Hf46–C268": 2.13, "Hf49–O146": 2.3, "O133–Si171": 1.64, "O146–Si157": 1.79, "Si161–C268": 1.83, "O249–C268": 1.52}, "broken_bonds_angstrom": {"O146–Si161": 3.27, "Si171–O248": 2.69}}, {"eV_higher": 0.54, "net_spin_moment_mu_B": 0, "new_bonds_angstrom": {"Hf45–O146": 2.2, "Hf49–O146": 2.19, "Hf49–C268": 2.35, "O146–Si157": 1.9, "O146–C268": 1.46, "Si161–C268": 1.87, "Si184–C268": 1.8}, "broken_bonds_angstrom": {"Hf49–O108": 3.01, "O146–Si161": 2.91, "O146–Si184": 2.42}}]}}], "agreement_of_the_functionals": {"formation_energies_of_one_sign": "7 of 7"}, "run_times": ["r²SCAN relaxation in our DFT code (267 atoms): 128 s on 16 vCPUs (AMD EPYC).", "search of the defect's forms with the learned potential PET-MAD, 2 runs (268 atoms): 610 to 1,563 s each on 16 vCPUs (AMD EPYC).", "r²SCAN single point with a search for lower states in our DFT code (267 atoms): 174 s on 32 vCPUs (AMD EPYC).", "r²SCAN rough single points on the proposed forms in our DFT code, 8 runs (268 atoms): 274 to 478 s each on 16 vCPUs (AMD EPYC 9755, Intel Xeon 6975P-C, Intel Xeon Platinum 8488C).", "r²SCAN relaxation in our DFT code, 61 runs (267 to 268 atoms): 14 to 58 s each on one H100.", "relaxations with a learned potential, and not DFT, 14 runs (268 atoms): 10 to 20 s each on one shared H100.", "r²SCAN single point with a search for lower states in our DFT code, 8 runs (268 atoms): 18 to 23 s each on one H100.", "HSE06 relaxation in our DFT code (267 atoms): 445 s on 32 vCPUs (AMD EPYC).", "HSE06 single point with a search for lower states in our DFT code (267 atoms): 61 s on one H200.", "HSE06 relaxation in our DFT code, 20 runs (268 to 535 atoms): 21 to 148 s each on one H100.", "HSE06 single point with a search for lower states in our DFT code, 16 runs (268 atoms): 58 to 290 s each on one H100.", "HISS single point with a search for lower states in our DFT code, 7 runs (268 atoms): 74 to 129 s each on one H100.", "HISS single point with a search for lower states in our DFT code (267 atoms): 89 s on one H200.", "TASK single point with a search for lower states in our DFT code, 7 runs (268 atoms): 18 to 38 s each on one H100.", "TASK single point with a search for lower states in our DFT code (267 atoms): 20 s on one H200."]}